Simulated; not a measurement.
{"formula": "Sc4MgAl3", "space_group": "P4/mmm", "property": "optical response and colour of a metal", "method": {"name": "r²SCAN", "program": "dft", "known_error": "In our tests on 21 metals, its reflectance near 633 nm missed the measured one by 4 percentage points in the median, but by 19 to 28 in copper, TiN and AuAl₂, and in an earlier test by 38 in VN."}, "notes": ["The spectrum is that of independent particles, without local fields or spin–orbit coupling. The free electrons' damping isn't calculated, but taken as 0.1 eV. The transitions between bands are smeared by 0.1 eV, and their lifetimes, which would smooth peaks and dips, are left out.", "A reflectance is a flat surface's at normal incidence, and the colour is that of its mirror reflection in daylight. They and ε are means over polarisations. The film is free-standing and has that mean ε, and the sunlight is AM1.5G. The sphere is far smaller than the wavelength, and a value for a range is a mean over photon energy.", "The lowest plasmon is taken as the first energy at which ε₁ rises through zero with an ε₂ under 2, or under 5 if that zero is sharp. The strongest peak of energy loss can lie far higher. Over 8 eV ε₁ often grazes zero, so the plasmon can be many eV wide, and another zero could have counted. Its energy hasn't been tested against measurement."], "values": {"unscreened_plasma_energy_of_free_electrons_eV": 3.59, "polarisation_of_plasmon_and_onset": "none, as they are those of the mean ε", "lowest_plasmon_eV": 13.92, "interband_onset_eV": null, "reflectance_percent": {"450 nm": 55, "550 nm": 60, "633 nm": 60, "650 nm": 60}, "permittivity_at_633_nm": {"ε1": -2.5, "ε2": 26}, "interband_ε2": {"0.5 eV": 10, "0.75 eV": 11, "1 eV": 15, "1.25 eV": 24, "1.5 eV": 35, "2 eV": 26, "3 eV": 11, "5 eV": 6.6}, "plasmonic_quality_−ε1/ε2_at_633_nm": 0.09, "colour_CIELAB": {"L*": 81, "a*": -1, "b*": 4, "C*": 4}, "sunlight_absorbed_by_an_opaque_piece_percent": 44, "daylight_through_a_10_nm_film_percent": 20, "width_of_hyperbolic_range_eV": 0.0, "absorption_of_a_small_sphere_in_water_um2_per_um3": {"400 to 700 nm": 16, "700 to 1350 nm": 3.2}, "mean_interband_ε2_from_800_to_2500_nm": 19}, "structure": {"cell": {"a": 4.82, "c": 6.873}, "sites": [["Sc", "4i", 0, 0.5, 0.2548], ["Mg", "1a", 0, 0, 0], ["Al", "1b", 0, 0, 0.5], ["Al", "1c", 0.5, 0.5, 0], ["Al", "1d", 0.5, 0.5, 0.5]], "relaxed_in": "r²SCAN", "starting_structure": "a calculated one from the Alexandria database"}, "ground_state": {"method": "r²SCAN", "program": "dft", "energy_above_hull_meV_per_atom": 6, "magnetic_order": "none"}, "notes_on_the_results": {"notes": ["The mean ε₁ first rises through zero at 0.67 eV, but with an ε₂ of 15 that is too damped to count as a plasmon. The lowest zero that is sharp, or has little loss, is the plasmon at 13.92 eV.", "Up to 8 eV, the mean ε₂ of the transitions between bands has local peaks of 39 at 1.6 eV and 11 at 6.0 eV. It is already over 1 at 0.3 eV, the lowest energy that is looked at, so no onset is given. A clear window, in which it stays under 1 just above the plasmon, is looked for only where the plasmon lies under 5 eV.", "Between 0.5 and 5 eV, a small sphere of it in water absorbs with its most prominent peak at 4.37 eV, where its cross-section for each volume is 83 μm² per μm³ and ε is −2.2 + 4.8i for the polarisation that absorbs most. The sphere's plasmon needs ε₁ near −3.5 and a small ε₂.", "From 4.74 eV to 5.03 eV, ε₁ is negative for one polarisation and positive for another, and that is the widest of several such stretches. But to count as hyperbolic it has to be larger in size than ε₂ in both, and no such range is 0.05 eV wide. Within that stretch it comes nearest at 4.88 eV, where ε is 0.69 + 6.6i across c and −0.51 + 6.9i along c."]}, "run_times": {"this_property": ["r²SCAN single point with independent-particle optics (8 atoms, 392 k-points, 67 empty bands, k·p interpolation between the k-points): 6.3 min on 4 vCPUs (AMD EPYC)."]}}